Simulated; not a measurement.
{"formula": "CsAsTe2", "space_group": "P2_1/c", "property": "orbital make-up of the electronic states", "method": {"name": "r²SCAN+rVV10, with Löwdin's projections of the states", "program": "our DFT code", "known_error": "In our tests on 61 crystals, our DFT code and VASP agreed within 0.05 eV on a centre and 1 point on a share nine times in ten, but another choice of orbitals often changes a share by 10 to 60% of itself, and typically moves a centre by 0.1 eV, or by 0.3 for an early metal's d and 0.7 for a metal's p."}, "notes": ["Our DFT code projects the states on free atoms' orbitals, made orthogonal by Löwdin's method, and our own script averages over energy, so counts and shares are approximate.", "A shell's centre is the mean energy of the middle 80% of its filled states, over all its element's atoms, and its marks are the means around their 10% and 90% points. Its count includes its share of the bonds, so a formally empty shell has one too.", "Energies are from the valence-band top, and states are counted down to −17 eV. A shell may have gaps between its marks, so its centre is a mean and needn't be a level. Weight in a distant band can pull a mark far out, and the centre too.", "The shares of the highest filled and the lowest empty state are means over any states that are degenerate with them. Those within 0.3 eV can differ, since a flatter band nearby can outweigh that state.", "The rest of the states lies in shells that aren't named, such as most elements' outer s, or in no orbital, as between the atoms. Most metals' empty p shells aren't projected on, so their neighbours' counts and shares take in part of that weight.", "The empty d shell of Cs isn't projected on, so the other atoms' shares take in part of that weight.", "These states are calculated without spin–orbit coupling, which would split Cs 5p and Te 5p.", "The remaining notes are on the crystal's structure and ground state.", "Without spin–orbit coupling, a narrow gap in r²SCAN+rVV10 of a compound of Sb, Te, Hg or Tl can be too wide as well as too narrow."], "values": {"filled_shells": {"Cs 5p": {"electrons_per_atom": 6.0, "centre_eV": -8.53, "lower_mark_eV": -8.8, "upper_mark_eV": -8.3}, "As 4s": {"electrons_per_atom": 1.9, "centre_eV": -10.66, "lower_mark_eV": -13.1, "upper_mark_eV": -4.1}, "As 4p": {"electrons_per_atom": 3.1, "centre_eV": -3.62, "lower_mark_eV": -8.7, "upper_mark_eV": -1.7}, "Te 5s": {"electrons_per_atom": 1.8, "centre_eV": -10.36, "lower_mark_eV": -12.7, "upper_mark_eV": -7.0}, "Te 5p": {"electrons_per_atom": 4.4, "centre_eV": -1.8, "lower_mark_eV": -4.9, "upper_mark_eV": -0.4}}, "shares_within_0.3_eV_of_the_valence_band_top_percent": {"Te 5p": 87, "As 4p": 5, "As 4s": 5, "the rest": 3}, "shares_within_0.3_eV_of_the_conduction_band_bottom_percent": {"Te 5p": 44, "As 4p": 34, "Te 5s": 8, "As 4s": 6, "the rest": 9}, "shares_of_the_highest_filled_state_percent": {"Te 5p": 85, "As 4p": 7, "As 4s": 5, "the rest": 2}, "shares_of_the_lowest_empty_state_percent": {"Te 5p": 38, "As 4p": 38, "Te 5s": 10, "As 4s": 5, "the rest": 8}}, "structure": {"cell": {"a": 7.657, "b": 10.553, "c": 7.749, "beta": 102.29}, "sites": [["Cs", "4e", 0.1886, 0.0635, 0.2784], ["As", "4e", 0.4104, 0.6653, 0.3683], ["Te", "4e", 0.1813, 0.7434, 0.0413], ["Te", "4e", 0.3254, 0.072, 0.801]], "relaxed_in": "r²SCAN+rVV10", "starting_structure": "a calculated one from the Alexandria database"}, "ground_state": {"method": "r²SCAN+rVV10", "program": "our DFT code", "energy_above_hull_meV_per_atom": 32, "magnetic_order": "none"}, "notes_on_the_results": {"notes": ["The highest energy at which Cs 5p holds most of the states is −8.13 eV, with no empty range between that and the next filled states."]}, "run_times": {"this_property": ["Our DFT code, r²SCAN+rVV10 single point with density of states (16 atoms, 48 k-points, 384-point k-mesh for the density of states): 2.0 min on 16 vCPUs (Intel Xeon)."]}}